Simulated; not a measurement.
{"formula": "Ba3Lu4O9", "space_group": "R3", "property": "point defect", "of": {"defect": "interstitial H"}, "method": {"name": "HSE06 supercell at one k-point, with the atoms relaxed from where r²SCAN left them after a search in PBEsol, and corrected for its size, with r²SCAN's changes of energy in a larger supercell of 176 atoms", "program": "VASP 6.6.1, with our DFT code for the band gap and the permittivities, and pydefect 0.10.1 for the correction", "known_error": "Hydrogen's levels were 0.09 eV from measured ones on average in eight semiconductors, though in wide gaps it came out deep where a shallow state is also seen; those tests had no larger supercell and no relaxation in the hybrid."}, "notes": ["Charges from +1 to −1 were calculated, in a supercell of 64 atoms whose images lie 10.8 Å apart. There, at one mean-value k-point, away from Γ, VASP relaxed 33 defect structures with PBEsol, and then, with r²SCAN, the best at each charge that the defect held. A relaxation stops, often at its first step in the second functional, once it is predicted to gain under 4 meV more in the first or 8 meV in the second, and that gain is counted. One that runs out of steps may have up to 50 meV left. The size correction (after Kumagai and Oba) uses a static permittivity of 19 to 45 by axis.", "Only its likeliest places were calculated, so a lower one may have been missed. Only the nearest neighbours are listed, so longer bonds may be left out.", "The remaining notes are on the crystal's structure and ground state.", "The gap in r²SCAN is typically 20 to 30% too narrow, by our tests."], "caution": "Some of these results are doubtful; see the notes after them.", "values": {"host_band_gap_eV": 5.09, "stable_charges": [1, -1], "transition_levels": [{"charges": "+1/-1", "above_valence_band_eV": 3.08, "below_conduction_band_eV": 2.02}]}, "structure": {"cell": {"a": 5.999, "c": 24.866}, "sites": [["Ba", "3a", 0, 0, 0], ["Ba", "3a", 0, 0, 0.1617], ["Ba", "3a", 0, 0, 0.5829], ["Lu", "3a", 0, 0, 0.2987], ["Lu", "3a", 0, 0, 0.4233], ["Lu", "3a", 0, 0, 0.7373], ["Lu", "3a", 0, 0, 0.8623], ["O", "9b", 0.0009, 0.5412, 0.5808], ["O", "9b", 0.0137, 0.443, 0.0247], ["O", "9b", 0.1134, 0.7646, 0.4683]], "relaxed_in": "r²SCAN", "starting_structure": "a calculated one from the Materials Project"}, "ground_state": {"method": "r²SCAN", "program": "our DFT code", "energy_above_hull_meV_per_atom": 0, "magnetic_order": "none"}, "notes_on_the_results": {"notes": ["VASP then relaxed the perfect cell and three of the defect's structures in HSE06, on the same lattice. The perfect cell's atoms moved by up to 0.03 Å, which gained 0.03 eV, and the defect's structures were given the same moves beforehand. The valence-band top is the perfect cell's highest level, moved by r²SCAN's step from its k-point to the true top. The gap of 5.09 eV is HSE06's by our DFT code on r²SCAN's structure, plus the 0.10 eV by which relaxing widened it at the cell's k-point.", "With r²SCAN, VASP also relaxed the states that are stable or nearly so in a larger supercell, of 176 atoms whose images lie 15.0 Å apart, and corrected them likewise. That changed their energies by −0.02 eV at +1, −0.01 eV at 0 and −0.02 eV at −1. HSE06 wasn't run in that cell, and its energies at those charges are given the same changes.", "As the Fermi level rises through the gap, the defect's charge goes from +1 to −1. (+1/−1) lies 3.08 eV above the valence-band top and 2.02 eV below the conduction-band bottom. It takes more than one electron at once (negative U), and there the charge 0 lies 1.49 eV higher.", "Counting from the valence-band top, the study from r²SCAN's energies, in HSE06's gap of 4.99 eV on r²SCAN's structure, has (+1/−1) at 2.96 eV.", "At a charge of +1, it has 1 O at 0.99 Å. At a charge of −1, it has 2 Lu at 2.32 Å, 2 Ba at 2.43 Å and 4 O at 2.44 to 2.82 Å.", "The defect's own relaxation in HSE06 gained 0.02 eV at +1, 0.03 eV at 0 and 0.03 eV at −1.", "From H₂ gas at 1000 K and 1 bar, whatever else that would form, H⁺ costs −1.69 eV with the Fermi level at the valence-band top.", "HSE06 often makes so wide a gap too narrow, by a few tenths of an eV or, in the widest, by over 2 eV, so levels may lie further from one edge or both than is given, and one just inside the true gap may be missed."]}, "run_times": {"this_property": ["Our DFT code, r²SCAN single point (16 atoms, 49 k-points): 20 s on 4 vCPUs (Intel Xeon Platinum 8124M).", "Our DFT code, HSE06 single point with band energies (16 atoms, 25 k-points, bands at 5 k-points): 68 s on 16 vCPUs (AMD EPYC).", "Our DFT code, r²SCAN single point with band energies (16 atoms, 81 k-points, bands at 4 k-points): 38 s on 4 vCPUs (Intel Xeon Platinum 8175M).", "Our DFT code, r²SCAN DFPT Γ-point phonons, permittivity and Born charges with their ground state (16 atoms, 49 k-points, further k-points of its own for the field's response): 44 s on 16 vCPUs (AMD EPYC).", "pydefect, finite-size charge corrections, 40 runs: 2 to 4 s each on 4 vCPUs, summing to 86 s.", "Its runs, timed or not, include those on the perfect crystal, and the semilocal search for the defect's structures."]}}